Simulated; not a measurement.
{"formula": "Pd14CuSb", "space_group": "Amm2", "property": "electric field gradients and quadrupole couplings", "method": {"name": "r²SCAN", "program": "our DFT code", "known_error": "In our tests on 74 crystals, none a known magnet or with a U, 83 quadrupole couplings lay typically 10% from the measured ones, but small ones can be far off, and in four salts with nearly degenerate d orbitals Fe's Mössbauer splittings were mostly 1.6 to 3 times too large."}, "notes": ["The gradients are for atoms at rest. Vzz is the tensor's principal value of largest size. A coupling is the size of eQVzz/h, for the isotope's tabulated quadrupole moment Q (Stone, IAEA, INDC(NDS)-0833, 2021). A site's number counts its element's sites in the structure's order.", "Spin–orbit coupling is left out, which can move the gradients at and beside Sb. In our tests it moved some heavy elements' by next to nothing, and Bi's in Bi₂Se₃ by over half.", "The gradients are those of the magnetic state, whose order, uneven filling of the orbitals or slight distortion can give a site a gradient or an asymmetry that the structure's symmetry forbids. Where it makes a site's atoms differ, the largest is given. An NQR line leaves out the hyperfine field of that order, which would split it."], "caution": "Some of these results are doubtful; see the notes after them.", "values": {"sites": {"Pd1": {"Vzz_1e21_V_per_m2": -1.65, "asymmetry": 0.89, "isotope": "105Pd", "quadrupole_coupling_size_MHz": 26.3, "highest_NQR_line_MHz": 7.08}, "Pd2": {"Vzz_1e21_V_per_m2": -1.78, "asymmetry": 0.35, "isotope": "105Pd", "quadrupole_coupling_size_MHz": 28.5, "highest_NQR_line_MHz": 8.35}, "Pd3": {"Vzz_1e21_V_per_m2": 1.05, "asymmetry": 0.03, "isotope": "105Pd", "quadrupole_coupling_size_MHz": 16.7, "highest_NQR_line_MHz": 5.01}, "Pd4": {"Vzz_1e21_V_per_m2": -0.48, "asymmetry": 0.01, "isotope": "105Pd", "quadrupole_coupling_size_MHz": 7.69, "highest_NQR_line_MHz": 2.31}, "Pd5": {"Vzz_1e21_V_per_m2": -1.21, "asymmetry": 0.74, "isotope": "105Pd", "quadrupole_coupling_size_MHz": 19.4, "highest_NQR_line_MHz": 5.34}, "Pd6": {"Vzz_1e21_V_per_m2": 6.03, "asymmetry": 0.05, "isotope": "105Pd", "quadrupole_coupling_size_MHz": 96.2, "highest_NQR_line_MHz": 28.8}, "Pd7": {"Vzz_1e21_V_per_m2": 3.2, "asymmetry": 0.27, "isotope": "105Pd", "quadrupole_coupling_size_MHz": 51.1, "highest_NQR_line_MHz": 15.1}, "Cu": {"Vzz_1e21_V_per_m2": 3.88, "asymmetry": 0.04, "Vzz_axis": "along b (towards a neighbouring Sb)", "isotope": "63Cu", "quadrupole_coupling_size_MHz": 20.7, "highest_NQR_line_MHz": 10.3}, "Sb": {"Vzz_1e21_V_per_m2": -4.4, "asymmetry": 0.83, "isotope": "121Sb", "quadrupole_coupling_size_MHz": 57.8, "highest_NQR_line_MHz": 15.7}}}, "structure": {"cell": {"a": 9.052, "b": 5.616, "c": 9.48}, "sites": [["Pd", "2a", 0, 0, 0], ["Pd", "2a", 0, 0, 0.4987], ["Pd", "4c", 0.2466, 0, 0.6721], ["Pd", "4c", 0.25, 0, 0.1742], ["Pd", "4d", 0, 0.2492, 0.2504], ["Pd", "4e", 0.5, 0.2494, 0.6037], ["Pd", "8f", 0.2567, 0.2484, 0.4221], ["Cu", "2b", 0.5, 0, 0.3487], ["Sb", "2b", 0.5, 0, 0.85]], "relaxed_in": "r²SCAN", "starting_structure": "a calculated one from the Alexandria database"}, "ground_state": {"method": "r²SCAN", "program": "our DFT code", "energy_above_hull_meV_per_atom": 30, "magnetic_order": "ferromagnetic", "kind_of_order_is_decided_in_this_method": false}, "notes_on_the_results": {"notes": ["By Löwdin's projections, Cu's d orbitals hold 9.79 electrons, and dxy + dx²−y² − (dxz + dyz)/2 − dz² is +0.04, with z along the axis of Vzz. These counts move charge from anions to cations, so they compare only between sites with like neighbours, and to about 0.03 electron. A positive imbalance makes Vzz more positive, but uneven p orbitals, which aren't counted, often outweigh it.", "The gradient at Pd1, Pd2, Pd3, Pd4, Pd5, Pd6 and Pd7 is what is left of large parts that cancel. In our repeats of gradients over 0.3 × 10²¹ V/m² that passed our other checks, our DFT code's and VASP's sizes differed by over a quarter at 3 of 36 sites of Pd and 12 of 55 of Pt.", "At Pd1, Pd2, Pd3, Pd4, Pd5, Pd6, Pd7 and Sb, a coarser mesh of k-points may change the gradient by up to a quarter, or by 0.04 × 10²¹ V/m² where it is small.", "Where the asymmetry is near 1, Vzz's sign and axis say little.", "The remaining notes are on the crystal's structure and ground state.", "The magnetic order is undecided, since the lowest states are too close to rank with confidence. DFT often gives a metal weak moments that the real one lacks, so this one's may not be real."]}, "run_times": {"this_property": ["Our DFT code, r²SCAN single point with electric field gradients, 2 runs (16 atoms, spin-polarised): 74 s (360 k-points) and 3.0 min (864 k-points) on 16 vCPUs (AMD EPYC).", "Our DFT code, r²SCAN single point (16 atoms, 960 k-points, spin-polarised): 3.7 min on 16 vCPUs (AMD EPYC).", "Together these used 2.1 vCPU-hours."]}}